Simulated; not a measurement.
{"material": "amorphous SiO₂/largely crystalline HfO₂ with an oxide layer of 50% Ba and 50% In, at 3.6×10¹⁴ cations/cm²", "family": "thinner and thicker dipole layers between amorphous silica and largely crystalline hafnia", "design": {"dopant": "Ba", "codopant": "In", "share": 50, "cations": 4}, "added_cations_1e14_per_cm2": {"Ba": 1.81, "In": 1.81}, "method": "Learned potentials made this structure. NEP89 quenched the two films, and PET-MAD relaxed them, and then, with every mass set to 25 u, melted the middle of the stack at 5000 K, held it at 3200 K for 4.5 ps, cooled it to 1400 K in 9 ps and then to 100 K, and relaxed it. r²SCAN at 500 eV (PAW, Γ point, dipole correction) then relaxed it for up to 12 steps, towards 0.12 eV/Å. Atoms tagged 0 stayed where the potentials put them, and those tagged 2 moved as one body. The undoped stacks' and crystalline oxides' values were calculated beforehand in the DFT code, with the same PAW files. A threshold shift is the vacuum step of a blank, which is the same stack with a layer of HfO₂, less this stack's. The blank's layer has as many cations as this one. What HSE06 adds to the blank is taken from a blank with eight. No cell was tested for whether bonds still join the silica to the hafnia.", "check_against_measurements": "At this dose the method failed its check. With La, Al and Y, mean shifts from the blank were 0.165 V off, where predicting no shift gives 0.166, though the three came out in the measured order. From the stack with no layer, which wasn't the check's zero, they were 0.05 V off. The measured values were interpolated or scaled from other doses, and the other elements and quantities are unchecked at this one. No measured shift was compared for Ba. No measured shift was compared for In.", "limits": "There is no silicon channel, gate metal or fixed charge, and the layer was put at the interface by hand. The potentials have no explicit long-range electrostatics. PET-MAD's energies favour large dipoles more than r²SCAN's do, so it probably exaggerates differences between layers. The slab's free faces can set its gap. The melt's height is fixed by an assumed volume for each oxide, which the added thickness mostly repeats.", "note": "This is one small glass. Its step scatters from glass to glass by 0.6 to 1.2 V, depending on the layer, so only the mean of many is a prediction. A state's shares are as the DFT code divides it among the atoms, and another division would give other shares.", "zero_of_the_shifts": "The blank only adds HfO₂ to HfO₂, which should shift nothing, yet its vacuum step lies 0.21 ± 0.05 V from that of the stack with no layer, for an unknown cause. So the zero of these shifts is unsure by about that much, and those from the blank were mostly more negative than the measured ones.", "threshold_shift_of_all_cells_V": {"mean": -0.468, "standard_error": 0.082, "cells": 128, "mean_from_the_stack_with_no_layer": -0.255}, "r2SCAN": {"vacuum_step_hafnia_less_silica_eV": -0.573, "slab_gap_eV": 3.373, "highest_filled_state_shares": {"O": 0.95, "Si": 0.0, "Hf": 0.05, "Ba": 0.0, "In": 0.0}, "lowest_empty_state_shares": {"O": 0.51, "Si": 0.0, "Hf": 0.11, "Ba": 0.01, "In": 0.37}, "threshold_shift_V": -1.04, "largest_force_left_eV_per_angstrom": 0.081, "dopants": {"Ba": {"effective_coordination_number": 5.61, "oxygen_bond_angstrom": 2.769, "share_of_its_oxygens_on_Si": 0.69, "share_of_its_oxygens_on_Hf": 0.46}, "In": {"effective_coordination_number": 4.79, "oxygen_bond_angstrom": 2.138, "share_of_its_oxygens_on_Si": 0.3, "share_of_its_oxygens_on_Hf": 0.9}}, "Si_O_Si_bridges": 43, "oxygens_on_one_Si": 10, "O_O_bonds": 0}, "structure_from_the_learned_potentials": {"cell_angstrom": [10.5, 10.5, 28.0], "elements": "O O O O O O Si O O O O Si O Si O O O O O O Si Si O O O Si O O Si Si O O Si O O O Si Si O O O Si O Si O Si O O O O O Si Si Si O O Si Si O Si O Si O Si O O O Si O O O Si O Hf Hf O O Hf O Hf Hf O O Hf O O Hf O O O O O Hf Hf Hf O O O O O O Hf O Hf O O O Hf O Hf O Hf Hf Hf O O Hf O O O O O O Hf O O O O O O O O Hf O O O Hf Hf O O Hf Hf O O Ba In O O O O Ba In O", "tags": "011100101001001010101011100101000010110010110100011001110010010011011101122211221122222221111111222122221222111221111121211112221121122121222111111111111", "positions_angstrom": [[5.513, 0.102, 5.586], [10.15, 9.036, 11.863], [0.497, 6.296, 12.929], [6.483, 6.995, 10.136], [1.048, 9.253, 6.349], [4.401, 6.578, 8.474], [4.339, 3.629, 9.705], [0.268, 1.223, 5.544], [2.008, 1.725, 18.607], [9.171, 1.807, 7.531], [7.974, 6.078, 5.416], [4.608, 2.086, 12.192], [6.774, 4.021, 6.395], [9.333, 6.546, 8.158], [6.327, 9.527, 12.786], [2.059, 8.61, 8.663], [8.304, 0.477, 11.817], [5.366, 3.629, 8.476], [9.176, 6.546, 9.756], [2.837, 3.448, 9.036], [5.211, 7.628, 9.388], [8.251, 4.642, 6.195], [4.573, 4.837, 10.81], [6.934, 9.61, 17.071], [4.293, 3.455, 13.0], [6.03, 10.327, 8.6], [4.247, 4.987, 6.432], [6.206, 0.128, 10.193], [10.263, 1.562, 8.683], [2.496, 8.508, 10.211], [8.074, 7.434, 7.603], [4.642, 2.486, 6.177], [9.298, 1.867, 5.911], [9.106, 3.44, 5.473], [6.787, 3.645, 14.629], [2.879, 0.58, 6.085], [6.688, 0.203, 11.757], [1.627, 5.979, 11.852], [4.71, 0.629, 8.059], [7.489, 8.835, 5.49], [6.158, 1.639, 12.369], [4.408, 0.924, 6.469], [1.769, 7.207, 10.812], [2.069, 0.712, 11.953], [7.22, 0.104, 7.546], [4.448, 5.011, 12.465], [5.75, 8.758, 8.363], [9.016, 5.047, 7.584], [2.831, 7.26, 6.529], [9.883, 0.537, 9.877], [2.201, 9.853, 11.063], [1.318, 0.357, 6.465], [1.547, 7.996, 7.255], [1.571, 3.294, 10.082], [3.058, 5.865, 12.655], [1.358, 4.594, 11.031], [7.268, 7.373, 6.17], [4.265, 6.544, 6.852], [8.17, 7.126, 12.082], [5.257, 3.793, 6.864], [1.049, 0.831, 8.002], [6.184, 8.098, 17.14], [5.643, 7.14, 6.21], [7.098, 10.354, 5.934], [9.248, 9.389, 14.52], [4.116, 8.264, 10.43], [0.276, 7.023, 7.538], [9.276, 9.961, 10.924], [5.649, 10.368, 19.105], [0.182, 3.002, 9.31], [8.124, 0.929, 5.272], [8.007, 7.403, 10.531], [8.175, 4.73, 16.618], [0.401, 1.841, 22.297], [0.402, 7.096, 22.295], [5.654, 2.994, 22.718], [3.585, 0.891, 12.616], [5.791, 2.47, 15.976], [9.155, 8.246, 22.72], [9.152, 9.681, 21.191], [7.315, 5.4, 18.385], [7.18, 2.105, 17.318], [2.146, 8.244, 22.721], [7.401, 7.098, 22.3], [7.401, 0.592, 20.71], [3.901, 0.592, 20.708], [2.152, 4.43, 21.198], [5.652, 8.246, 22.728], [9.152, 5.804, 22.668], [1.807, 9.026, 15.039], [7.329, 7.29, 17.97], [3.712, 9.915, 16.926], [0.511, 0.229, 15.028], [9.187, 3.034, 16.805], [7.52, 0.443, 18.557], [8.54, 6.446, 14.562], [7.405, 3.318, 20.904], [3.902, 5.843, 20.713], [0.405, 5.835, 20.716], [5.8, 5.38, 16.775], [0.403, 3.309, 20.906], [3.901, 7.094, 22.3], [5.649, 0.554, 22.665], [2.15, 9.679, 21.19], [9.444, 1.812, 15.231], [0.402, 8.559, 20.897], [2.154, 5.802, 22.67], [5.653, 4.435, 21.194], [1.978, 6.871, 17.737], [3.803, 0.552, 18.52], [4.264, 2.14, 17.304], [5.651, 9.682, 21.196], [9.155, 4.432, 21.197], [6.819, 5.635, 15.06], [2.141, 9.708, 19.017], [0.45, 3.974, 16.967], [4.008, 5.652, 18.046], [5.966, 0.839, 15.044], [2.15, 2.991, 22.726], [2.386, 4.472, 18.953], [3.902, 3.317, 20.909], [1.65, 1.67, 15.788], [0.96, 0.684, 13.096], [0.383, 0.485, 18.678], [5.519, 5.819, 13.346], [9.15, 0.551, 22.664], [3.902, 8.566, 20.911], [0.401, 0.585, 20.712], [5.56, 4.688, 19.1], [9.398, 1.78, 18.346], [7.4, 5.844, 20.716], [8.256, 8.966, 10.116], [2.288, 3.06, 17.082], [9.152, 2.994, 22.723], [5.65, 5.804, 22.668], [6.183, 7.852, 15.471], [7.402, 1.848, 22.293], [2.141, 8.758, 17.047], [7.401, 8.566, 20.909], [2.15, 0.549, 22.662], [3.901, 1.844, 22.294], [9.566, 7.648, 13.363], [3.393, 4.595, 16.495], [9.122, 9.86, 19.104], [8.74, 2.886, 13.063], [0.586, 5.494, 18.519], [0.437, 9.902, 16.991], [1.8, 2.018, 11.046], [9.172, 4.736, 19.027], [4.496, 2.301, 10.601], [4.115, 8.447, 13.705], [7.244, 9.738, 14.882], [4.722, 7.618, 17.715]]}, "structure_after_r2SCAN": {"cell_angstrom": [10.5, 10.5, 28.0], "elements": "O O O O O O Si O O O O Si O Si O O O O O O Si Si O O O Si O O Si Si O O Si O O O Si Si O O O Si O Si O Si O O O O O Si Si Si O O Si Si O Si O Si O Si O O O Si O O O Si O Hf Hf O O Hf O Hf Hf O O Hf O O Hf O O O O O Hf Hf Hf O O O O O O Hf O Hf O O O Hf O Hf O Hf Hf Hf O O Hf O O O O O O Hf O O O O O O O O Hf O O O Hf Hf O O Hf Hf O O Ba In O O O O Ba In O", "tags": "011100101001001010101011100101000010110010110100011001110010010011011101122211221122222221111111222122221222111221111121211112221121122121222111111111111", "positions_angstrom": [[5.513, 0.102, 5.586], [10.199, 9.026, 11.812], [0.474, 6.181, 12.867], [6.511, 6.981, 10.139], [1.048, 9.253, 6.349], [4.401, 6.578, 8.474], [4.331, 3.608, 9.696], [0.268, 1.223, 5.544], [1.98, 1.321, 18.425], [9.171, 1.807, 7.531], [7.974, 6.078, 5.416], [4.598, 2.064, 12.176], [6.774, 4.021, 6.395], [9.333, 6.546, 8.158], [6.178, 9.5, 12.683], [2.059, 8.61, 8.663], [8.275, 0.412, 11.825], [5.366, 3.629, 8.476], [9.18, 6.527, 9.752], [2.837, 3.448, 9.036], [5.238, 7.614, 9.392], [8.251, 4.642, 6.195], [4.566, 4.828, 10.768], [6.868, 9.448, 16.822], [4.267, 3.44, 12.957], [6.03, 10.327, 8.6], [4.247, 4.987, 6.432], [6.221, 0.159, 10.159], [10.263, 1.562, 8.683], [2.517, 8.468, 10.204], [8.074, 7.434, 7.603], [4.642, 2.486, 6.177], [9.298, 1.867, 5.911], [9.106, 3.44, 5.473], [6.742, 3.606, 14.493], [2.879, 0.58, 6.085], [6.659, 0.178, 11.719], [1.642, 5.932, 11.839], [4.71, 0.629, 8.059], [7.489, 8.835, 5.49], [6.154, 1.623, 12.322], [4.408, 0.924, 6.469], [1.801, 7.162, 10.798], [2.062, 0.688, 11.892], [7.22, 0.104, 7.546], [4.452, 4.99, 12.414], [5.75, 8.758, 8.363], [9.016, 5.047, 7.584], [2.831, 7.26, 6.529], [9.841, 0.56, 9.876], [2.234, 9.809, 11.054], [1.318, 0.357, 6.465], [1.547, 7.996, 7.255], [1.573, 3.272, 10.055], [3.071, 5.84, 12.657], [1.409, 4.552, 11.013], [7.268, 7.373, 6.17], [4.265, 6.544, 6.852], [8.249, 7.159, 12.106], [5.257, 3.793, 6.864], [1.049, 0.831, 8.002], [6.19, 7.895, 16.96], [5.643, 7.14, 6.21], [7.098, 10.354, 5.934], [9.012, 9.437, 14.343], [4.135, 8.239, 10.424], [0.276, 7.023, 7.538], [9.277, 9.939, 10.915], [5.552, 9.962, 18.791], [0.18, 3.013, 9.278], [8.124, 0.929, 5.272], [8.038, 7.396, 10.563], [8.197, 4.647, 16.384], [0.31, 1.469, 21.969], [0.311, 6.724, 21.968], [5.563, 2.622, 22.391], [3.556, 0.885, 12.591], [5.595, 2.549, 15.891], [9.064, 7.874, 22.392], [9.061, 9.309, 20.864], [7.276, 5.221, 18.144], [7.047, 2.075, 17.193], [2.055, 7.872, 22.394], [7.31, 6.725, 21.973], [7.31, 0.22, 20.383], [3.81, 0.22, 20.381], [2.06, 4.058, 20.871], [5.561, 7.873, 22.4], [9.061, 5.431, 22.341], [1.2, 8.59, 14.625], [7.422, 7.109, 17.683], [3.42, 9.353, 16.422], [0.219, 0.14, 14.801], [9.075, 2.889, 16.655], [7.428, 0.265, 18.295], [8.628, 6.473, 14.547], [7.314, 2.946, 20.576], [3.81, 5.471, 20.386], [0.314, 5.463, 20.388], [5.804, 5.255, 16.552], [0.312, 2.937, 20.579], [3.81, 6.722, 21.972], [5.558, 0.182, 22.338], [2.059, 9.307, 20.862], [9.323, 1.719, 15.039], [0.31, 8.187, 20.569], [2.063, 5.43, 22.342], [5.562, 4.062, 20.867], [1.906, 6.504, 17.295], [3.696, -0.025, 18.146], [4.173, 1.582, 17.109], [5.56, 9.31, 20.868], [9.064, 4.06, 20.87], [6.88, 5.62, 14.882], [1.954, 9.272, 18.634], [0.447, 3.644, 16.737], [4.03, 5.367, 17.802], [5.8, 0.904, 14.92], [2.058, 2.619, 22.399], [2.345, 4.173, 18.623], [3.811, 2.945, 20.582], [1.53, 1.342, 15.684], [0.915, 0.668, 12.985], [0.27, 0.208, 18.369], [5.589, 5.779, 13.2], [9.059, 0.179, 22.336], [3.811, 8.193, 20.583], [0.31, 0.213, 20.384], [5.514, 4.361, 18.781], [9.294, 1.507, 18.096], [7.309, 5.472, 20.388], [8.265, 8.951, 10.095], [2.291, 2.666, 16.955], [9.061, 2.621, 22.396], [5.559, 5.431, 22.34], [6.078, 7.699, 15.296], [7.311, 1.476, 21.965], [1.746, 8.39, 16.629], [7.31, 8.194, 20.582], [2.059, 0.177, 22.335], [3.809, 1.472, 21.967], [9.706, 7.671, 13.414], [3.733, 3.953, 16.309], [9.0, 9.595, 18.796], [8.581, 2.904, 12.911], [0.52, 5.185, 18.197], [0.175, 9.661, 16.676], [1.803, 1.958, 10.947], [9.089, 4.35, 18.709], [4.499, 2.281, 10.582], [3.938, 8.47, 13.688], [7.022, 9.748, 14.704], [4.822, 7.328, 17.679]]}, "run_times": ["melt and quench of 2 cells with the learned potential PET-MAD, 64 runs (153 atoms): 2,117 to 4,718 s each on 4 vCPUs (AMD EPYC, Intel Xeon).", "r²SCAN relaxation, 128 runs (153 atoms): 93 to 873 s each on 16 vCPUs (AMD EPYC, Intel Xeon).", "HSE06 single point, 4 runs (153 atoms): 339 to 853 s each on 16 vCPUs (AMD EPYC, Intel Xeon)."]}